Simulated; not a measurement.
{"formula": "Ni12CuB5", "space_group": "Immm", "property": "Bader charges", "method": {"name": "r²SCAN, with Bader's analysis of the density", "program": "our DFT code", "known_error": "In our tests on over 100 crystals, our DFT code's and VASP's mean charges of an element differed by 0.01 e in the median, and by about 0.3 e at most, in perchlorates, where our DFT code's match a calculation with all the electrons."}, "notes": ["Sites are numbered by element in the order of the structure's list, and are given only where an element's atoms differ by 0.05 e or more.", "A Bader charge is not an oxidation state: in a salt it's usually smaller, and in an alloy it also counts how the atoms share the space.", "Our own script averages the atoms' charges, and gives any maximum of the density on a bond between two like atoms of a non-metal or metalloid to those atoms.", "Electrons between the atoms, as in an electride, count as an atom's unless the density has a maximum there."], "structure": {"cell": {"a": 6.61, "b": 6.631, "c": 7.435}, "sites": [["Ni", "8l", 0, 0.1874, 0.2733], ["Ni", "8m", 0.3095, 0, 0.1775], ["Ni", "8n", 0.2166, 0.3168, 0], ["Cu", "2a", 0, 0, 0], ["B", "2c", 0.5, 0.5, 0], ["B", "4h", 0, 0.3484, 0.5], ["B", "4j", 0.5, 0, 0.3801]], "relaxed_in": "r²SCAN", "starting_structure": "a calculated one from the Alexandria database"}, "values": {"mean_charges_e": {"Ni": 0.08, "Cu": -0.09, "B": -0.17}, "charges_of_unlike_sites_e": {"Ni1": 0.03, "Ni2": 0.07, "Ni3": 0.14, "B1": -0.09, "B2": -0.15, "B3": -0.22}, "mean_basin_volumes_Å3": {"Ni": 9.9, "Cu": 10.5, "B": 6.7}}, "ground_state": {"method": "r²SCAN", "program": "our DFT code", "energy_above_hull_meV_per_atom": 50, "magnetic_order": "none"}, "run_times": {"this_property": ["Our DFT code, r²SCAN single point with Bader charges (18 atoms, 576 k-points): 52 s on 16 vCPUs (Intel Xeon)."]}}